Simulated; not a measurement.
{"formula": "NaNdO2", "space_group": "I4_1/amd", "property": "refractive index and optical absorption", "method": {"name": "r²SCAN by independent particles, moved to HSE06's gap, without excitons, local fields, phonons or spin–orbit coupling", "program": "our DFT code"}, "notes": ["The 4f electrons of Nd are held in the core, so every transition from or to them is missing, and the real crystal can absorb light below these onsets.", "The remaining notes are on the crystal's structure and ground state.", "Nd is calculated as trivalent, with its 4f electrons held in the core, so their moment and levels are left out. Its PAW file is pslibrary's, regenerated with an added f projector that was set by agreement with VASP.", "The gap in r²SCAN is usually too narrow, but the 4f levels that are left out, above all Pr's and Tb's, can really lie inside a wide gap, and make the real one narrower still."], "caution": "The crystal's structure or ground state is in some doubt; see the notes after the results.", "structure": {"origin_choice": 2, "cell": {"a": 4.748, "c": 10.958}, "sites": [["Na", "4a", 0, 0.75, 0.125], ["Nd", "4b", 0, 0.25, 0.375], ["O", "8e", 0, 0.25, 0.1552]], "relaxed_in": "r²SCAN", "starting_structure": "a calculated one from the Materials Project"}, "values": {"refractive_index_at_long_wavelengths": 1.86, "electronic_permittivity": 3.47, "refractive_index_at_589_nm": 1.9, "refractive_index_at_589_nm_by_polarisation": {"across c": 1.89, "along c": 1.92}, "birefringence_at_long_wavelengths": 0.026, "birefringence_at_589_nm": 0.028, "abbe_number": 35, "onset_of_direct_absorption_at_1_per_μm_eV": 5.12, "onset_above_band_gap_eV": 0.19, "onset_of_direct_absorption_at_10_per_μm_eV": 5.97, "direct_absorption_at_589_nm_per_μm": 0, "efficiency_of_an_ideal_solar_cell_0.5_μm_thick_by_direct_absorption_percent": 0.0}, "ground_state": {"method": "r²SCAN", "program": "our DFT code", "energy_above_hull_meV_per_atom": 0, "magnetic_order_without_4f_moments": "none"}, "notes_on_the_results": {"notes": ["Every transition is moved up by 0.89 eV, which makes the least direct gap 4.97 eV, as in HSE06. The band gap in HSE06 is 4.93 eV, and without phonons nothing is absorbed between the two.", "The transition across r²SCAN's least direct gap, at Γ, is allowed: its Kane energy 2|p|²/m is 1.55 eV, as a mean over polarisations (2.3 across c and 0.00 along c). That is summed over the 2 transitions within about 0.03 eV of the lowest.", "Some polarisation reaches 1 per μm at 5.04 eV, and at 5.31 eV all of them do, a spread of 0.27 eV. By axis, it is first reached at 5.04 eV across c and 5.31 eV along c.", "Up to 12 eV, the mean ε₂, smoothed, has peaks of 5.0 at 7.2 eV, 5.4 at 7.9 eV, 4.2 at 10.3 eV and 3.4 at 11.1 eV.", "The onsets share the error of HSE06's gap. In our tests on crystals other than halides to which it gave 4 to 6 eV, HSE06 missed 14 measured band gaps by 0.4 eV on average, nearly always too narrow, and 28 edges of absorption by as much, either way.", "The remaining notes are on the crystal's structure and ground state.", "Learned potentials relaxed some other structures of this formula and put them higher, and DFT didn't calculate them, so one may still be lower."], "on_the_method": {"known_error": "We have no test with 4f electrons held in the core, and in our tests on 54 other crystals with direct gaps over 1.2 eV, it missed the refractive index measured below the gap by 3% on average."}}, "run_times": {"this_property": ["Our DFT code, HSE06 single point with band energies (8 atoms, 75 k-points, bands at 3 k-points): 32 s on 16 vCPUs (AMD EPYC).", "Our DFT code, r²SCAN single point with independent-particle optics, 2 runs (8 atoms, 147 k-points): 6 s (1 k-point for the optics, 26 empty bands) and 37 s (37 empty bands) on 4 vCPUs (AMD EPYC).", "Together these used 11 vCPU-minutes."]}}